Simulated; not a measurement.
{"formula": "AgGa5S8", "space_group": "P-42m", "property": "electric field gradients and quadrupole couplings", "method": {"name": "r²SCAN", "program": "dft", "known_error": "In our tests on 74 crystals, 83 quadrupole couplings of various elements lay typically 10% from the measured ones, and within 25% four times in five, though small ones can be far off."}, "notes": ["The gradients are for atoms at rest. Vzz is the tensor's principal value of largest size. A coupling is the size of eQVzz/h, for the isotope's tabulated quadrupole moment Q (Stone, IAEA, INDC(NDS)-0833, 2021). A site's number counts its element's sites in the structure's order.", "The remaining notes are on the crystal's structure and ground state.", "r²SCAN puts Cu's and Ag's filled d levels too high, so such a compound's gap is typically 0.6 to 1.1 eV too narrow, and can close."], "structure": {"cell": {"a": 5.202, "c": 11.288}, "sites": [["Ag", "1a", 0, 0, 0], ["Ga", "1b", 0.5, 0.5, 0.5], ["Ga", "4m", 0, 0.5, 0.2602], ["S", "4n", 0.2391, 0.2391, 0.3892], ["S", "4n", 0.2624, 0.2624, 0.854]], "relaxed_in": "r²SCAN", "starting_structure": "a calculated one, made by putting other elements into a structure from the Materials Project or the Crystallography Open Database and relaxing it with the learned potential PET-OMat"}, "values": {"sites": {"Ag": {"Vzz_1e21_V_per_m2": -6.26, "asymmetry": 0.0}, "Ga1": {"Vzz_1e21_V_per_m2": -0.63, "asymmetry": 0.0, "Vzz_axis": "along c", "isotope": "69Ga", "quadrupole_coupling_size_MHz": 2.62, "highest_NQR_line_MHz": 1.31}, "Ga2": {"Vzz_1e21_V_per_m2": -5.52, "asymmetry": 0.5, "Vzz_axis": "at right angles to c", "isotope": "69Ga", "quadrupole_coupling_size_MHz": 22.8, "highest_NQR_line_MHz": 11.9}, "S1": {"Vzz_1e21_V_per_m2": -10.1, "asymmetry": 0.23, "isotope": "33S", "quadrupole_coupling_size_MHz": 17.0, "highest_NQR_line_MHz": 8.55}, "S2": {"Vzz_1e21_V_per_m2": -13.1, "asymmetry": 0.59, "isotope": "33S", "quadrupole_coupling_size_MHz": 21.9, "highest_NQR_line_MHz": 11.6}}}, "ground_state": {"method": "r²SCAN", "program": "dft", "energy_above_hull_meV_per_atom": 6, "magnetic_order": "none"}, "notes_on_the_results": {"notes": ["By Löwdin's projections, Ga1's p orbital along the axis of Vzz holds 0.56 electrons, and the two across it 0.55 each on average; Ga2's p orbital along the axis of Vzz holds 0.58 electrons, and the two across it 0.54 each on average. These counts move charge from anions to cations, so they compare only between sites with like neighbours, and to about 0.03 electron. In our tests an imbalance of under 0.2 electron followed the gradient poorly."]}, "run_times": {"this_property": ["r²SCAN single point with electric field gradients (14 atoms, 128 k-points): 16 s on 4 vCPUs (AMD EPYC).", "r²SCAN single point (14 atoms, 128 k-points): 24 s on 4 vCPUs (AMD EPYC).", "Together these used 2.7 vCPU-minutes."]}}